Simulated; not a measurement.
{"formula": "Cs2Be2AsP", "space_group": "Cm", "property": "Bader charges", "method": {"name": "r²SCAN+rVV10, with Bader's analysis of the density", "program": "our DFT code", "known_error": "In our tests on over 100 crystals, our DFT code's and VASP's mean charges of an element differed by 0.01 e in the median, and by about 0.3 e at most, in perchlorates, where our DFT code's match a calculation with all the electrons."}, "notes": ["A Bader charge is not an oxidation state: in a salt it's usually smaller, and in an alloy it also counts how the atoms share the space.", "Our own script averages the atoms' charges, and gives any maximum of the density on a bond between two like atoms of a non-metal or metalloid to those atoms.", "The remaining notes are on the crystal's structure and ground state.", "The gap in r²SCAN+rVV10 is typically 20 to 30% too narrow, by our tests."], "structure": {"cell": {"a": 13.84, "b": 3.807, "c": 6.566, "beta": 106.97}, "sites": [["Cs", "2a", 0, 0, 0], ["Cs", "2a", 0.1801, 0, 0.6217], ["Be", "2a", 0.3004, 0, 0.2234], ["Be", "2a", 0.869, 0, 0.3783], ["As", "2a", 0.4442, 0, 0.4969], ["P", "2a", 0.7335, 0, 0.1187]], "relaxed_in": "r²SCAN+rVV10", "starting_structure": "a calculated one from the Open Quantum Materials Database"}, "values": {"mean_charges_e": {"Cs": 0.74, "Be": 1.58, "As": -2.26, "P": -2.37}, "mean_basin_volumes_Å3": {"Cs": 36.9, "Be": 2.9, "As": 43.7, "P": 42.0}}, "ground_state": {"method": "r²SCAN+rVV10", "program": "our DFT code", "energy_above_hull_meV_per_atom": 1, "magnetic_order": "none"}, "run_times": {"this_property": ["Our DFT code, r²SCAN+rVV10 single point with Bader charges (6 atoms, 240 k-points): 28 s on 4 vCPUs (Intel Xeon)."]}}